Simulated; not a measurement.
{"formula": "TiP4O12", "space_group": "C2/c", "property": "electric field gradients and quadrupole couplings", "method": {"name": "r²SCAN", "program": "dft", "known_error": "In our tests on 74 crystals, 83 quadrupole couplings of various elements lay typically 10% from the measured ones, and within 25% four times in five, though small ones can be far off."}, "notes": ["The gradients are for atoms at rest. Vzz is the tensor's principal value of largest size. A coupling is the size of eQVzz/h, for the isotope's tabulated quadrupole moment Q (Stone, IAEA, INDC(NDS)-0833, 2021). A site's number counts its element's sites in the structure's order.", "The remaining notes are on the crystal's structure and ground state.", "The gap in r²SCAN is typically 20 to 30% too narrow, by our tests."], "caution": "The crystal's structure or ground state is in some doubt; see the notes after the results.", "values": {"sites": {"Ti": {"Vzz_1e21_V_per_m2": -4.68, "asymmetry": 0.4, "Vzz_axis": "at 20° to its shortest bond (to O)", "isotope": "49Ti", "quadrupole_coupling_size_MHz": 27.9, "highest_NQR_line_MHz": 5.89}, "P1": {"Vzz_1e21_V_per_m2": -9.32, "asymmetry": 0.37}, "P2": {"Vzz_1e21_V_per_m2": -5.15, "asymmetry": 0.69}, "O1": {"Vzz_1e21_V_per_m2": 6.86, "asymmetry": 0.07, "isotope": "17O", "quadrupole_coupling_size_MHz": 4.25, "highest_NQR_line_MHz": 1.27}, "O2": {"Vzz_1e21_V_per_m2": 13.3, "asymmetry": 0.3, "isotope": "17O", "quadrupole_coupling_size_MHz": 8.26, "highest_NQR_line_MHz": 2.43}, "O3": {"Vzz_1e21_V_per_m2": 9.07, "asymmetry": 0.26, "isotope": "17O", "quadrupole_coupling_size_MHz": 5.62, "highest_NQR_line_MHz": 1.66}, "O4": {"Vzz_1e21_V_per_m2": 13.8, "asymmetry": 0.35, "isotope": "17O", "quadrupole_coupling_size_MHz": 8.55, "highest_NQR_line_MHz": 2.51}, "O5": {"Vzz_1e21_V_per_m2": 10.1, "asymmetry": 0.05, "isotope": "17O", "quadrupole_coupling_size_MHz": 6.28, "highest_NQR_line_MHz": 1.88}, "O6": {"Vzz_1e21_V_per_m2": 9.36, "asymmetry": 0.16, "isotope": "17O", "quadrupole_coupling_size_MHz": 5.79, "highest_NQR_line_MHz": 1.73}}}, "structure": {"cell": {"a": 11.806, "b": 8.191, "c": 9.799, "beta": 116.92}, "sites": [["Ti", "4c", 0.25, 0.25, 0], ["P", "8f", -0.0086, 0.2422, 0.0282], ["P", "8f", 0.1812, 0.0057, 0.6959], ["O", "8f", 0.0324, 0.3875, 0.4058], ["O", "8f", 0.057, 0.0967, 0.1547], ["O", "8f", 0.0715, 0.2429, 0.9413], ["O", "8f", 0.1409, 0.1545, 0.5818], ["O", "8f", 0.228, 0.0693, 0.8556], ["O", "8f", 0.2267, 0.4037, 0.8354]], "relaxed_in": "r²SCAN", "starting_structure": "a calculated one from the Materials Project"}, "ground_state": {"method": "r²SCAN", "program": "dft", "energy_above_hull_meV_per_atom": 45, "magnetic_order": "none"}, "notes_on_the_results": {"notes": ["The remaining notes are on the crystal's structure and ground state.", "Another structure of this formula, one from the Materials Project in space group Pbcn, lies 28 meV per atom below the crystal."]}, "run_times": {"this_property": ["r²SCAN single point with electric field gradients (34 atoms, 100 k-points): 21 s on 16 vCPUs (Intel Xeon)."]}}